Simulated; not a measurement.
{"guest": "H", "face": "Al₃Ta(110)", "about": "H on the face and between the atoms under it. That bears on whether it gathers at the face of a growing film of Al3Ta, or is buried in it. The face was cut from the crystal with a = 3.85, c = 8.55 Å, with Al outermost.", "coverage": "7 H atoms in the cell, or 10.0 on each nm². One goes under the face while the others stay on their sites.", "method": "Plane-wave PAW DFT in VASP 6.6.1, with its usual datasets at 450 eV. rev-vdW-DF2 made the structures, from the proposals of the learned potential PET-MAD. RPBE, BEEF-vdW and r²SCAN+rVV10 are single points on those, with all lengths scaled to each one's own lattice. The face is an ideal one, in a small cell with no other defect, and energies are electronic unless they say otherwise. The slab is Al42Ta12, 10.8 Å thick with its lowest 18 atoms held, in a cell of 0.70 nm² by 24.4 Å. Its k-mesh is 3×3 for structures and 4×4 shifted for energies, which are extrapolated from a Gaussian smearing of 0.2 eV, and have a dipole correction. The slab's runs have no spin, and each state was tested for a magnet from one start in rev-vdW-DF2. Against rev-vdW-DF2's, lengths are +0.9% in RPBE, +0.2% in BEEF-vdW, -0.5% in r²SCAN+rVV10. A depth is measured from the surface that a ball of radius 4 Å traces as it rolls over the film's nuclei. An atom is on the face where that is negative, shallow down to 2.15 Å, and deep from there to 5 Å.", "search": "PET-MAD relaxed 64 layers on the lone atom's sites, and DFT 3 of them. The layer is the lowest whose atoms all stay apart and on the face. The atom that goes under is PET-MAD's most weakly bound, among those whose removal moves no other by over 0.9 Å, if there are any. PET-MAD relaxed 480 starts of that atom, on the face and under it, and found 100 minima that leave the other atoms on their sites. DFT relaxed the lowest few of each zone, and also started in up to three shallow holes where PET-MAD has no minimum. A zone's state is the lowest that ended there. Any structure in which whole planes of the film had slid was set aside, even if lower, since these values are for the unfaulted film. PET-MAD then tried 96 bands between near minima, and 48 pushes of the atom. A top is the highest saddle that DFT converged on the lowest route that was found between two states, and was followed down on both sides. A route may begin at any site on the face whose depth is less than −0.8 Å, since moves along the face are taken to be easier. A lower state or route may exist, and a hop this near the face needn't have the bulk's barrier.", "known_errors": ["Our check against measurements, mostly quoted ones, had only lone atoms in pure metals, with no halogen and only two on a lattice site. It added the interstitials' zero-point energies. For the deepest H's energy against the enthalpy of solution in the bulk, in 14 cases (H), rev-vdW-DF2 was off by a mean 0.11 eV (24% of their mean size), and by 21% in the changes between them, which met our mark. The first figure is 42% in RPBE, 52% in BEEF-vdW and 23% in r²SCAN+rVV10. For the face's state against the deepest, beside the enthalpy of segregation, in 15 cases (C, S, Si and H), rev-vdW-DF2 was off by a mean 0.29 eV (23% of their mean size), and by 56% in the changes between them, which missed our mark. The first figure is 25% in RPBE, 25% in BEEF-vdW and 30% in r²SCAN+rVV10. Those on a lattice site were off by 0.70 eV (50%) and 0.75 eV (79%), against measurements that we had marked beforehand as weak.", "For the barriers against measured ones, most of which are of diffusion in the bulk and were set beside the inner hop's, in 15 cases (C, H, N and O), rev-vdW-DF2 was off by a mean 0.24 eV (18% of their mean size), and by 34% in the changes between them, which missed our mark. The first figure is 17% in RPBE, 19% in BEEF-vdW and 19% in r²SCAN+rVV10.", "In random samples, the differences between a case's states and tops moved by a mean 0.01 eV (1% of their mean size) and at most 0.10 eV, in 174 cases, with two more k-points each way in rev-vdW-DF2. Lone atoms' formation energies then moved by a mean 0.01 eV (1% of their mean size) and at most 0.14 eV, in 171 cases. The Bader charges' grid wasn't tested.", "Our DFT code, a second code with its own datasets, differed on the energies between states and tops by a mean 0.02 eV (1% of their mean size) and at most 0.14 eV, in 122 cases, and in r²SCAN+rVV10 by a mean 0.02 eV (1% of their mean size) and at most 0.15 eV, in 122 cases. It didn't repeat the formation energies.", "On lattice sites, a larger slab moved those differences in rev-vdW-DF2 by a mean 0.11 eV (13% of their mean size) and at most 0.53 eV, in 18 cases, and the formation energies by a mean 0.09 eV (5% of their mean size) and at most 0.59 eV, in 20 cases.", "Between the atoms, a larger slab moved those differences in rev-vdW-DF2 by a mean 0.08 eV (4% of their mean size) and at most 0.37 eV, in 9 cases, and the formation energies by a mean 0.05 eV (4% of their mean size) and at most 0.20 eV, in 9 cases.", "With three times the starts, on the same potential, 1 of 119 states and 1 of 15 tops were new or over 0.05 eV lower."], "states": {"on the face": {"mean_formation_energy_eV": {"from": "½ H2, in the gas", "rev-vdW-DF2": -0.13, "RPBE": -0.01, "BEEF-vdW": -0.02, "r²SCAN+rVV10": -0.16, "range": "0.15 eV, of values near zero", "signs": "too near zero to tell"}, "in_rev-vdW-DF2": {"depth_Å": -1.45, "height_over_the_clean_face's_outermost_atoms_Å": 1.25, "nearest_neighbours_Å": {"Al": [1.8, 1.82]}, "nearest_other_guest_Å": 2.79, "bader_charge_e": -0.81, "largest_move_of_a_film_atom_Å": 0.19, "strain_energy_of_the_film_without_its_guests_on_the_structures_mesh_eV": 0.36, "wavenumbers_cm-1": "564 867 1142", "it_and_its_neighbours_Å": "H 0.00 0.00 1.25; Al 0.45 -1.32 0.11; Al 0.34 1.35 0.08; H -1.18 -2.97 0.48; H 0.92 -2.73 1.16; H -2.41 2.92 0.49; H 4.03 2.66 1.14; H -3.54 -0.06 1.23; H 2.68 0.20 0.50"}}, "shallow": {"energy_over_that_on_the_face_eV": {"rev-vdW-DF2": 0.66, "RPBE": 0.7, "BEEF-vdW": 0.76, "r²SCAN+rVV10": 0.76, "range": "0.10 eV, 14% of their mean size", "signs": "agree"}, "in_rev-vdW-DF2": {"depth_Å": 0.79, "height_over_the_clean_face's_outermost_atoms_Å": -1.22, "nearest_neighbours_Å": {"Ta": [1.82], "Al": [2.01, 2.04, 2.05, 2.07], "H": [2.18]}, "nearest_other_guest_Å": 2.18, "bader_charge_e": -0.98, "largest_move_of_a_film_atom_Å": 0.26, "strain_energy_of_the_film_without_its_guests_on_the_structures_mesh_eV": 0.6, "wavenumbers_cm-1": "622 748 1612", "it_and_its_neighbours_Å": "H 0.00 0.00 -1.22; Ta 1.82 -0.04 -1.23; Al -0.31 1.37 -2.65; Al -0.29 -1.44 -2.63; Al -0.34 -1.45 0.19; Al -0.38 1.49 0.17; H 1.28 -0.47 0.49; H -2.01 2.43 0.48; H 0.08 2.88 1.32; H -0.82 0.05 1.14; H 0.18 -2.82 1.25; H -1.97 -2.46 0.51"}}, "deep": {"energy_over_that_on_the_face_eV": {"rev-vdW-DF2": 0.72, "RPBE": 0.76, "BEEF-vdW": 0.84, "r²SCAN+rVV10": 0.81, "range": "0.12 eV, 15% of their mean size", "signs": "agree"}, "in_rev-vdW-DF2": {"depth_Å": 3.32, "height_over_the_clean_face's_outermost_atoms_Å": -3.81, "nearest_neighbours_Å": {"Ta": [1.83], "Al": [1.97, 1.97, 2.12, 2.12]}, "nearest_other_guest_Å": 4.67, "bader_charge_e": -1.06, "largest_move_of_a_film_atom_Å": 0.2, "strain_energy_of_the_film_without_its_guests_on_the_structures_mesh_eV": 0.53, "wavenumbers_cm-1": "500 577 1644", "it_and_its_neighbours_Å": "H 0.00 0.00 -3.81; Ta -1.82 -0.01 -3.98; Al 0.37 1.40 -2.48; Al 0.36 -1.41 -2.49; Al 0.35 1.40 -5.36; Al 0.35 -1.41 -5.36; H -1.32 2.36 0.48; H 0.79 2.75 1.24; H 1.81 0.18 0.49; H -0.28 -0.05 1.16; H 0.75 -2.83 1.27; H -1.34 -2.40 0.47"}}}, "barriers": {"rates": "By transition-state theory for one atom, at kT/h over the highest in free energy of the top and the two states, with no tunnelling or count of equivalent paths. Only that atom vibrates, harmonically and as in rev-vdW-DF2, with modes under 50 cm⁻¹ raised to that. At a top it has the two modes across its own motion.", "°C": [200, 300, 400], "from the face to the shallow state": {"route": "PET-MAD's route has 4 saddles, of which DFT tried the highest 4.", "inward": {"barrier_eV": {"rev-vdW-DF2": 0.86, "RPBE": 0.92, "BEEF-vdW": 0.98, "r²SCAN+rVV10": 1.03, "range": "0.17 eV, 18% of their mean size"}, "rev-vdW-DF2_zero_point_change_to_the_top_eV": 0.0, "rev-vdW-DF2_prefactor_at_300_°C_per_s": "8.8e+12", "log10_rate_constant_per_s": {"rev-vdW-DF2": [3.7, 5.4, 6.5], "RPBE": [3.1, 4.8, 6.1], "BEEF-vdW": [2.4, 4.3, 5.6], "r²SCAN+rVV10": [1.9, 3.9, 5.3], "range": [1.8, 1.5, 1.2]}}, "outward": {"barrier_eV": {"rev-vdW-DF2": 0.2, "RPBE": 0.22, "BEEF-vdW": 0.21, "r²SCAN+rVV10": 0.27, "range": "0.07 eV, 31% of their mean size"}, "rev-vdW-DF2_zero_point_change_to_the_top_eV": -0.02, "rev-vdW-DF2_prefactor_at_300_°C_per_s": "9.1e+12", "log10_rate_constant_per_s": {"rev-vdW-DF2": [11.0, 11.4, 11.7], "RPBE": [10.8, 11.2, 11.5], "BEEF-vdW": [10.9, 11.3, 11.5], "r²SCAN+rVV10": [10.3, 10.8, 11.1], "range": [0.7, 0.6, 0.6]}}, "top_in_rev-vdW-DF2": {"depth_Å": 0.43, "height_over_the_clean_face's_outermost_atoms_Å": -0.88, "nearest_neighbours_Å": {"Al": [1.8, 1.94], "Ta": [1.8], "H": [2.13]}, "nearest_other_guest_Å": 2.13, "bader_charge_e": -0.82, "largest_move_of_a_film_atom_Å": 0.63, "strain_energy_of_the_film_without_its_guests_on_the_structures_mesh_eV": 1.01, "wavenumbers_cm-1": "809 1832", "it_and_its_neighbours_Å": "H 0.00 0.00 -0.88; Al -0.98 -0.85 0.37; Ta 1.57 0.79 -1.26; Al -0.58 -0.61 -2.62; H 1.08 1.24 0.48; H -2.14 3.15 0.49; H -0.02 3.52 1.19; H -1.06 0.64 1.24; H -0.25 -2.13 1.36; H -2.54 -1.89 0.55"}, "minima_on_its_two_sides_in_rev-vdW-DF2": {"outer": {"is": "on the face", "depth_Å": -0.59, "eV_against_the_top_on_the_structures_mesh": -0.42}, "inner": {"is": "shallow", "depth_Å": 0.78, "eV_against_the_top_on_the_structures_mesh": -0.2}}}, "from the shallow state to the deep state": {"route": "PET-MAD's route has 5 saddles, of which DFT tried the highest 3. DFT tried the tops of 2 routes.", "inward": {"no_single_barrier_or_rate": "In rev-vdW-DF2 on the structures' mesh, the route passes a minimum 0.22 eV under this state, at a depth of -0.6 Å, from which it has to climb 1.23 eV. That minimum would hold the atom, and the top's height wouldn't give the time that this way takes.", "top_over_this_state_eV": {"rev-vdW-DF2": 1.01, "RPBE": 1.01, "BEEF-vdW": 1.01, "r²SCAN+rVV10": 1.09, "range": "0.08 eV, 8% of their mean size"}}, "outward": {"barrier_eV": {"rev-vdW-DF2": 0.94, "RPBE": 0.95, "BEEF-vdW": 0.93, "r²SCAN+rVV10": 1.03, "range": "0.10 eV, 10% of their mean size"}, "rev-vdW-DF2_zero_point_change_to_the_top_eV": -0.02, "rev-vdW-DF2_prefactor_at_300_°C_per_s": "1.0e+13", "log10_rate_constant_per_s": {"rev-vdW-DF2": [3.1, 4.9, 6.1], "RPBE": [3.1, 4.8, 6.1], "BEEF-vdW": [3.2, 5.0, 6.2], "r²SCAN+rVV10": [2.1, 4.1, 5.5], "range": [1.1, 0.9, 0.7]}}, "top_in_rev-vdW-DF2": {"height_over_the_clean_face's_outermost_atoms_Å": -3.89, "nearest_neighbours_Å": {"Al": [1.65, 1.68]}, "nearest_other_guest_Å": 4.82, "bader_charge_e": -0.91, "largest_move_of_a_film_atom_Å": 0.41, "strain_energy_of_the_film_without_its_guests_on_the_structures_mesh_eV": 0.97, "wavenumbers_cm-1": "399 2038"}, "minima_on_its_two_sides_in_rev-vdW-DF2": {"outer": {"is": "deep", "depth_Å": 3.4, "eV_against_the_top_on_the_structures_mesh": -0.9}, "inner": {"is": "deep", "depth_Å": 3.32, "eV_against_the_top_on_the_structures_mesh": -0.95}}}}, "doubts": ["Some of these results are doubtful; see the notes after them."], "notes_on_the_results": {"doubts": ["The top before the deep state may be too high, as another route couldn't be settled in DFT. Its proposed saddle didn't converge."]}, "run_times": ["rev-vdW-DF2 single points on a crystal at several volumes in VASP (4 atoms): 444 s on 16 vCPUs (AMD EPYC).", "RPBE single points on a crystal at several volumes in VASP (4 atoms): 73 s on 16 vCPUs (AMD EPYC).", "BEEF-vdW single points on a crystal at several volumes in VASP (4 atoms): 571 s on 16 vCPUs (AMD EPYC).", "r²SCAN+rVV10 single points on a crystal at several volumes in VASP (4 atoms): 232 s on 16 vCPUs (AMD EPYC).", "a search with the learned potential PET-MAD, 9 runs (54 to 61 atoms): 27 to 2,512 s each on 16 vCPUs (AMD EPYC).", "rev-vdW-DF2 relaxation of a slab in VASP, with the learned potential PET-MAD choosing the steps, 24 runs (54 to 61 atoms): 235 to 1,353 s each on 16 vCPUs (AMD EPYC, Intel Xeon).", "rev-vdW-DF2 single point on a slab in VASP, with Bader's charges by critic2, 10 runs (54 to 61 atoms): 275 to 507 s each on 16 vCPUs (AMD EPYC, Intel Xeon).", "RPBE, BEEF-vdW and r²SCAN+rVV10 single points on a slab in VASP, 6 runs (54 to 61 atoms): 870 to 1,537 s each on 16 vCPUs (AMD EPYC, Intel Xeon).", "rev-vdW-DF2 test for spin in VASP (54 atoms): 876 s on 16 vCPUs (AMD EPYC).", "rev-vdW-DF2 test for spin, force constants of a guest, and single point without it in VASP, 5 runs (61 atoms): 1,273 to 2,073 s each on 16 vCPUs (AMD EPYC, Intel Xeon).", "rev-vdW-DF2 search for a saddle in VASP, with the learned potential PET-MAD choosing the steps, 11 runs (61 atoms): 508 to 1,101 s each on 16 vCPUs (AMD EPYC, Intel Xeon).", "rev-vdW-DF2 relaxations from a saddle's two sides in VASP, with the learned potential PET-MAD choosing the steps, 2 runs (61 atoms): 1,134 to 1,677 s each on 16 vCPUs (AMD EPYC, Intel Xeon).", "rev-vdW-DF2 relaxation of a molecule, and its single points in four functionals, in VASP (2 atoms): 132 s on 16 vCPUs (AMD EPYC)."]}